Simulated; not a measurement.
{"formula": "CsPbBr3", "space_group": "Pnma", "property": "the electronic and static permittivities, Born charges and optical vibrations at Γ", "method": {"name": "the dielectric response, starting from the crystal as relaxed in RPBE", "program": "our DFT code", "run_in": "RPBE", "as_run": ["Our DFT code calculated the response to a field and the vibrations at Γ by perturbation theory in RPBE, for the relaxed crystal."], "by_quantity": ["birefringence: RPBE, of the electrons alone, at long wavelengths; in size", "refractive index: RPBE, of the electrons alone, at long wavelengths"], "in_general": "Perturbation theory gives the electronic permittivity and, except in most magnets, the Born charges. Where it can't take the ground state's functional, another stands in. Harmonic vibrations give the ions' part. Against measurements, r²SCAN's electronic permittivity was typically 5% off (HSE06's 2%), at worst 31% high or 66% low, and the top frequency 3%. Across 120 crystals, r²SCAN's static permittivity was typically 4% off below 20, and 21% above. Our DFT code gives the electrons' response and force constants. A repeat uses VASP. Our own scripts take slopes where runs give only forces or Berry phases, impose symmetry and sum rules, find the modes, and apply Gonze and Lee's formulas."}, "notes": ["Our DFT code calculated the response to a field and the vibrations at Γ by perturbation theory in RPBE, for the relaxed crystal."], "caution": "Some of these results are doubtful; see the notes after them.", "structure": {"cell": {"a": 8.67, "b": 12.192, "c": 8.547}, "sites": [["Cs", "4c", 0.0427, 0.25, 0.4904], ["Pb", "4a", 0, 0, 0], ["Br", "4c", 0.4869, 0.25, 0.5649], ["Br", "8d", 0.2132, 0.5338, 0.7123]], "relaxed_in": "RPBE", "starting_structure": "a measured one from the Crystallography Open Database"}, "values": {"electronic_permittivity": 3.94, "static_permittivity": null, "refractive_index": 1.985, "birefringence": 0.01, "lowest_optical_vibration_at_Γ_in_cm⁻¹": -14, "highest_vibration_at_Γ_without_the_longitudinal_shift_in_cm⁻¹": 134, "highest_vibration_at_Γ_with_the_longitudinal_shift_in_cm⁻¹": 134}, "notes_on_the_results": {"notes": ["Electronic permittivity ε∞, with the ions held: 3.94 along a, 3.96 along b and 3.92 along c, with a mean of 3.94. Well below the gap and above the vibrations, the mean gives a refractive index of 1.985, and the birefringence is 0.010.", "Born charges in e, as means over directions: Cs +1.29, Pb +3.98, Br1 −1.76 (principal values −3.73, −0.82 and −0.73), Br2 −1.76 (principal values −3.70, −0.80 and −0.78).", "The static permittivity is too unsure to count as a result. A polar vibration, at 14i cm⁻¹, is too near zero to tell whether the crystal would distort, since for such a vibration a real frequency under 20 cm⁻¹ can't be told from an imaginary one. From the electrons and the real vibrations alone, the static permittivity would be 10.4 along a, 10.4 along b and 10.6 along c, with a mean of 10.5.", "Optical vibrations at Γ, without the longitudinal shift, run from 14i to 134 cm⁻¹, and number 57. Other imaginary ones lie at 14i, 12i and 11i cm⁻¹, among others. The lowest one's kinetic energy is 51% Pb and 48% Br, and the highest one's 100% Br. With the field that a long polar wave brings, the polar vibrations reach 125 cm⁻¹ at most, so the highest frequency is still the 134 of one that isn't polar.", "By site, the lowest vibration's kinetic energy is 51% Pb and 46% Br2."], "on_the_method": {"caveats": ["Other imaginary ones lie at 14i, 12i and 11i cm⁻¹, among others.", "The static permittivity is too unsure to count as a result. A polar vibration, at 14i cm⁻¹, is too near zero to tell whether the crystal would distort, since for such a vibration a real frequency under 20 cm⁻¹ can't be told from an imaginary one."]}}, "run_times": {"this_calculation": ["Our DFT code, RPBE DFPT Γ-point phonons, permittivity and Born charges with their ground state (20 atoms, 24 k-points, 384-point k-mesh for the field's response in a reduced basis): 13 min on 16 vCPUs (Intel Xeon).", "Our DFT code, RPBE DFPT Γ-point phonons with their ground state (20 atoms, 72 k-points): 8.5 min on 16 vCPUs (AMD EPYC).", "Together these used 5.7 vCPU-hours."]}}